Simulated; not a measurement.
{"formula": "NiCrV4O12", "space_group": "P1", "property": "effective masses", "method": {"name": "r²SCAN+U without spin–orbit coupling or phonons, as the bare bands' conductivity masses, averaged over each edge's carriers at 300 K", "program": "The DFT code and BoltzTraP2 26.3.1"}, "notes": ["A carrier's mass is the harmonic mean over directions.", "The distance to the next band is the least at one k-point, among the states within 0.1 eV of the edge.", "A density-of-states mass is that of one band with both spins which would hold as many carriers.", "The moments are held in their order, which a real crystal may have lost at 300 K. Another order, even of nearly the same energy, can halve or double a heavy mass.", "These masses can depend strongly on the U, and with the same U two codes differed by a quarter in one of our tests. Real carriers in such a crystal may hop as small polarons, which are left out.", "Coordinates of k are in the reciprocal axes of the conventional cell.", "The remaining notes are on the crystal's structure and ground state.", "In our tests on oxides, the gap in r²SCAN with a U missed measured ones by 0.5 eV on average, and was about as often too wide as too narrow.", "r²SCAN+U can choose the wrong magnetic order, or give one to a crystal that really has none.", "With a U, an order of the d orbitals can distort a crystal far more than it really does."], "caution": "Some of these results are doubtful; see the notes after them.", "values": {"electron_mass_mₑ": 8.3, "electron_masses_by_direction_mₑ": {"at 7° from b": 4.2, "at 16° from the normal to the bc plane": 10, "normal to the ab plane": 48}, "electron_density_of_states_mass_mₑ": 9.2, "effective_density_of_conduction_states_at_300_K_per_cm3": 7e+20, "conduction_bottom_at": "near k = (0.28, 0.05, −0.01)", "distance_to_the_next_conduction_band_of_its_spin_eV": 0.09, "distance_to_the_conduction_bottom_of_the_other_spin_eV": 0.11, "hole_mass_mₑ": 3.3, "hole_masses_by_direction_mₑ": {"at 9° from c": 1.4, "at 17° from the normal to the bc plane": 6.7, "normal to the ac plane": 28}, "hole_density_of_states_mass_mₑ": 2.8, "effective_density_of_valence_states_at_300_K_per_cm3": 1.2e+20, "valence_top_at": "zone-boundary point k = (0, 0, 0.5)", "distance_to_the_next_valence_band_of_its_spin_eV": 1.46, "distance_to_the_valence_top_of_the_other_spin_eV": 2.27}, "structure": {"cell": {"a": 5.667, "b": 6.632, "c": 6.692, "alpha": 84.02, "beta": 75.55, "gamma": 74.14}, "sites": [["Ni", "1a", 0, 0, 0], ["Cr", "1a", 0.4976, 0.8359, 0.165], ["V", "1a", 0.4784, 0.3077, 0.2898], ["V", "1a", 0.4831, 0.7212, 0.6866], ["V", "1a", 0.9873, 0.525, 0.882], ["V", "1a", 0.988, 0.1203, 0.4724], ["O", "1a", 0.0108, 0.2945, 0.0114], ["O", "1a", 0.1169, 0.9468, 0.2807], ["O", "1a", 0.1765, 0.3004, 0.43], ["O", "1a", 0.2797, 0.5434, 0.737], ["O", "1a", 0.3833, 0.878, 0.9061], ["O", "1a", 0.4676, 0.5462, 0.1844], ["O", "1a", 0.5388, 0.8385, 0.4474], ["O", "1a", 0.5874, 0.1168, 0.1147], ["O", "1a", 0.6779, 0.2555, 0.4624], ["O", "1a", 0.7864, 0.5498, 0.7209], ["O", "1a", 0.8638, 0.734, 0.0478], ["O", "1a", 0.9924, 0.0021, 0.6994]], "relaxed_in": "r²SCAN+U (U = 2.4 eV on Ni, 1 eV on Cr and 1 eV on V)", "starting_structure": "a calculated one from the Alexandria database"}, "ground_state": {"method": "r²SCAN+U", "program": "dft", "energy_above_hull_meV_per_atom": 53, "magnetic_order": "ferrimagnetic"}, "notes_on_the_results": {"notes": ["The gap of these bands, 0.27 eV, is well under HSE06's, 1.49, but HSE06 can overstate the gaps of such compounds, so either may be the nearer.", "The real crystal may be a metal, without these band edges.", "The remaining notes are on the crystal's structure and ground state.", "The crystal's relaxation began in space group C2 with 18 atoms in the primitive cell, and didn't keep that symmetry.", "Against the structure on which the magnetic orders were first compared, the lowest one's relaxation strains the crystal by up to 1.2% and shifts atoms by up to 0.12 Å."], "on_the_method": {"known_error": "We have no test on magnets or on bands as narrow as its electrons' and holes', whose masses depend strongly on the functional and the U, and whose real carriers often hop as small polarons."}}, "run_times": {"this_property": ["r²SCAN+U single point with band energies, 6 runs (18 atoms, 384 k-points, spin-polarised): from 69 s (bands at 1 k-point) to 2.1 min (bands at 320 k-points) on 16 vCPUs (AMD EPYC), summing to 10 min.", "BoltzTraP2, band interpolation and Boltzmann transport (18 atoms, 5 bands, 578 irreducible k-points): 9 s on 4 vCPUs (AMD EPYC).", "Together these used 2.8 vCPU-hours."]}}